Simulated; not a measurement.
{"property": "core-level binding energies and their shifts (XPS)", "surface": "bare Ta(110)", "species": "What this step leaves on the surface.", "step": "Dissociative adsorption, on bare Ta(110): BCl₃ dissociates at its bond to Cl", "equation": "BCl₃ → BCl₂* + Cl*", "notation": "A star marks what is bound to the surface.", "molecules": ["BCl₃, boron trichloride"], "structure_from": "r²SCAN+rVV10 in our DFT code relaxed it, after a search with a learned potential. In that functional the step's energy is -4.20 eV, where a negative one is downhill. That doesn't show that the step occurs, and the product may have lower forms.", "series": ["Core levels after a step on several surfaces: BCl₃ dissociates at its bond to Cl, changing the surface", "Core levels after a step on bare Ta(110): MCl₃ dissociates at its bond to Cl, changing the central atom M", "Core levels after a step on bare Ta(110): BL₃ dissociates at its bond to L, changing the ligand L"], "slab": "The slab was cut from the bulk crystal, with 4 atomic layers. The lowest 2 are held at the bulk's places. Here its cell has 64 Ta, B and 3 Cl in all, on 1.23 nm², which makes 0.81 of the added species per nm².", "definition": "A binding energy is the energy that takes one electron out of that atom's core shell, with the other electrons relaxed and the nuclei held, as in the main line of an X-ray photoelectron spectrum (XPS). It counts from the Fermi level. For a shift from a gas, the clean face's work function is added. A shift is this line less the other, so that a positive one is a higher binding energy. Its initial-state part is the change in the depth of the shell's Kohn–Sham level without a hole, and its final-state part is the rest, which is negative where the hole is better screened. Satellites, multiplets and vibrations are left out.", "method": "Plane-wave PAW DFT in VASP 6.6.1, in r²SCAN, RPBE and PBEsol, all on that one structure, with a cutoff of 450 eV, real-space projectors, Gaussian smearing of 0.15 eV, a shifted 3×3 mesh, and the Coulomb kernel cut off across the vacuum. The PAW files are Ta_pv, B and Cl_GW. Each energy is the difference of two self-consistent total energies, with and without the hole (ΔSCF). The hole is spherical and has no spin, and the rest of the core is frozen. The runs have no spin. The electron goes to the Fermi level. Our own classical correction, for a charge and its mirror image with the calculated dipole, takes out the repulsion of the hole's periodic images. Charges are Bader's, from critic2, and count the hole's own. They're only a rough guide to a shift, since a hole makes its atom's basin swell, and the border between two atoms of one element moves easily. So a species' gain of Bader electrons overstates what the hole draws from the slab, most of all where its atom is bonded to the surface. A bond here is a distance within about 0.4 Å of the sum of two covalent radii.", "scale": "The calculation gives only differences, so each functional is made to match one measured line of each element, which no shift depends on: B 1s at 199.98 eV in BCl3 gas (as given by Beach, 1985); Cl 2p3/2 at 207.39 eV in HCl gas (as given by Beach, 1985); Ta 4f7/2 at 21.6 eV from the Fermi level in tantalum (as given by the X-Ray Data Booklet).", "known_errors": "Our lab check was on faces of metals, clean and with atoms or small molecules. r²SCAN missed 19 measured shifts of the substrate's own top atoms by 0.07 eV on average, or 20% of their mean size (RPBE by 0.06 eV and PBEsol by 0.06 eV), and by 0.1 at most, and had the right sign in 15 of the 15 of 0.2 eV or more. It missed 34 binding energies by 0.20 eV on average, or 0.05% (RPBE by 0.26 eV and PBEsol by 0.27 eV), and by 0.7 at most. In a change of those from one species or surface to another it missed by 0.29 eV, or 23% of the changes' mean size. That met our own marks. It had no case like this one, with such a species on this sort of substrate, so these values' errors may be larger. On the molecules by which we chose the PAW files, r²SCAN's shifts differed on average from those of all-electron PySCF, whose whole core relaxes, by 0.10 eV for B (3%; 5 molecules; 0.12 eV in the final-state part alone), 0.09 eV for Cl (3%; 7 molecules; 0.03 eV in the final-state part alone) and 0.19 eV for Ta (6%; 3 molecules; 0.07 eV in the final-state part alone). In tests on Al, Cu or Ru, a line moved by 0.02 eV on average and 0.07 at most with the holes twice as far apart, at the same coverage (6 holes, in PBEsol); by 0.01 eV on average and 0.02 at most with a finer k-mesh (6 holes, in PBEsol); by 0.04 eV on average and 0.14 at most with a cutoff of 600 eV and exact projectors (6 holes, in r²SCAN). At the top of a tall species the holes' distance moved one by 0.11 eV. No thicker slab of a metal was tested. No shift of a surface species from a free molecule was checked against measurements, and such a one also has the error of the face's vacuum level. The lines are for this coverage, and include the field of the species in the other cells. In three PBEsol tests outside metals, a quarter of the coverage moved a line by 0.14 to 0.37 eV, or 14 to 27% of the species' change to the vacuum level. A line also depends on its structure: bonds 0.02 Å shorter moved one molecule's Hf 4f by 0.22 eV.", "substrate": {"about": "Its own lines are of a hole in a supercell of 64 atoms of the bulk crystal, at the slab's calculated lattice. The scales' crystals have lattices of their own, so even a pure metal's line can differ a little from the one that sets its scale.", "binding_energy_eV": {"Ta 4f7/2": {"r²SCAN": 21.57, "RPBE": 21.57, "PBEsol": 21.57}}, "clean_face's_work_function_eV": {"r²SCAN": 4.89, "RPBE": 4.66, "PBEsol": 4.88}, "work_function_with_the_species_in_r²SCAN_eV": 4.75}, "lines": [{"line": "B 1s", "atom": "B1", "which_is": "B in BCl2, bonded to 2 Cl, and to 3 Ta of the surface", "atoms_like_it_with_itself": 1, "bond_lengths_ang": {"Cl": [1.78, 2.01], "surface Ta": [2.22, 2.55, 2.55]}, "height_over_the_clean_face's_outermost_heavy_atom_ang": 1.8, "binding_energy_eV": {"r²SCAN": 189.51, "RPBE": 189.86, "PBEsol": 189.89}, "shifts": [{"from": "free BCl3's B bonded to 3 Cl", "eV": {"r²SCAN": -5.58, "RPBE": -5.46, "PBEsol": -5.21}, "initial-state_part_in_r²SCAN_eV": -1.8, "final-state_part_in_r²SCAN_eV": -3.78}], "in_r²SCAN": {"bader_charge_without_and_with_the_hole_e": [0.3, -0.55], "species'_gain_of_bader_electrons_with_the_hole": 1.13, "correction_for_the_hole's_images_already_included_eV": 0.0}}, {"line": "Cl 2p3/2", "atom": "Cl2", "which_is": "Cl, bonded to 3 Ta of the surface", "atoms_like_it_with_itself": 1, "bond_lengths_ang": {"surface Ta": [2.52, 2.52, 2.73]}, "height_over_the_clean_face's_outermost_heavy_atom_ang": 1.8, "binding_energy_eV": {"r²SCAN": 199.71, "RPBE": 199.74, "PBEsol": 199.76}, "shifts": [{"from": "free BCl3's Cl bonded to B", "eV": {"r²SCAN": -2.28, "RPBE": -2.39, "PBEsol": -2.23}, "initial-state_part_in_r²SCAN_eV": 1.07, "final-state_part_in_r²SCAN_eV": -3.35}], "in_r²SCAN": {"bader_charge_without_and_with_the_hole_e": [-0.71, -0.16], "species'_gain_of_bader_electrons_with_the_hole": 0.49, "correction_for_the_hole's_images_already_included_eV": 0.0}}, {"line": "Cl 2p3/2", "atom": "Cl3", "which_is": "Cl in BCl2, bonded to B, and to 3 Ta of the surface", "atoms_like_it_with_itself": 1, "bond_lengths_ang": {"B": [2.01], "surface Ta": [2.51, 2.77, 2.78]}, "height_over_the_clean_face's_outermost_heavy_atom_ang": 2.0, "binding_energy_eV": {"r²SCAN": 200.19, "RPBE": 200.2, "PBEsol": 200.22}, "shifts": [{"from": "free BCl3's Cl bonded to B", "eV": {"r²SCAN": -1.79, "RPBE": -1.93, "PBEsol": -1.77}, "initial-state_part_in_r²SCAN_eV": 1.66, "final-state_part_in_r²SCAN_eV": -3.45}], "in_r²SCAN": {"bader_charge_without_and_with_the_hole_e": [-0.73, -0.2], "species'_gain_of_bader_electrons_with_the_hole": 0.62, "correction_for_the_hole's_images_already_included_eV": 0.0}}, {"line": "Cl 2p3/2", "atom": "Cl4", "which_is": "Cl in BCl2, bonded to B", "atoms_like_it_with_itself": 1, "bond_lengths_ang": {"B": [1.78]}, "height_over_the_clean_face's_outermost_heavy_atom_ang": 3.4, "binding_energy_eV": {"r²SCAN": 199.06, "RPBE": 199.11, "PBEsol": 199.11}, "shifts": [{"from": "free BCl3's Cl bonded to B", "eV": {"r²SCAN": -2.92, "RPBE": -3.01, "PBEsol": -2.88}, "initial-state_part_in_r²SCAN_eV": -0.22, "final-state_part_in_r²SCAN_eV": -2.7}], "in_r²SCAN": {"bader_charge_without_and_with_the_hole_e": [-0.73, -0.07], "species'_gain_of_bader_electrons_with_the_hole": 0.72, "correction_for_the_hole's_images_already_included_eV": -0.04}}, {"line": "Ta 4f7/2", "atom": "Ta5", "which_is": "surface Ta bonded to 10 Ta, and to B and Cl of the species", "atoms_like_it_with_itself": 2, "bond_lengths_ang": {"Ta": "2.81 to 3.34", "species B": [2.55], "species Cl": [2.78]}, "height_over_the_clean_face's_outermost_heavy_atom_ang": 0.1, "binding_energy_eV": {"r²SCAN": 22.13, "RPBE": 22.1, "PBEsol": 22.1}, "shifts": [{"from": "the substrate's own line", "eV": {"r²SCAN": 0.56, "RPBE": 0.53, "PBEsol": 0.53}, "initial-state_part_in_r²SCAN_eV": 0.67, "final-state_part_in_r²SCAN_eV": -0.11}], "in_r²SCAN": {"bader_charge_without_and_with_the_hole_e": [0.19, -0.51], "correction_for_the_hole's_images_already_included_eV": 0.0}}, {"line": "Ta 4f7/2", "atom": "Ta6", "which_is": "surface Ta bonded to 10 Ta, and to Cl of the species", "atoms_like_it_with_itself": 4, "bond_lengths_ang": {"Ta": "2.73 to 3.48", "species Cl": [2.52]}, "height_over_the_clean_face's_outermost_heavy_atom_ang": 0.0, "binding_energy_eV": {"r²SCAN": 22.03, "RPBE": 22.0, "PBEsol": 22.0}, "shifts": [{"from": "the substrate's own line", "eV": {"r²SCAN": 0.46, "RPBE": 0.43, "PBEsol": 0.43}, "initial-state_part_in_r²SCAN_eV": 0.56, "final-state_part_in_r²SCAN_eV": -0.1}], "in_r²SCAN": {"bader_charge_without_and_with_the_hole_e": [0.04, -0.63], "range_of_the_like_atoms'_initial-state_shifts_from_this_one_eV": [-0.03, 0.06], "correction_for_the_hole's_images_already_included_eV": 0.0}}, {"line": "Ta 4f7/2", "atom": "Ta7", "which_is": "surface Ta bonded to 10 Ta, and to B of the species", "atoms_like_it_with_itself": 1, "bond_lengths_ang": {"Ta": "2.80 to 3.28", "species B": [2.22]}, "height_over_the_clean_face's_outermost_heavy_atom_ang": 0.0, "binding_energy_eV": {"r²SCAN": 21.96, "RPBE": 21.93, "PBEsol": 21.92}, "shifts": [{"from": "the substrate's own line", "eV": {"r²SCAN": 0.39, "RPBE": 0.36, "PBEsol": 0.36}, "initial-state_part_in_r²SCAN_eV": 0.42, "final-state_part_in_r²SCAN_eV": -0.03}], "in_r²SCAN": {"bader_charge_without_and_with_the_hole_e": [0.33, -0.41], "correction_for_the_hole's_images_already_included_eV": 0.0}}], "agreement_of_the_functionals": {"shifts_whose_sign_they_agree_on": 7, "shifts_whose_sign_they_disagree_on": 0, "their_mean_span": "0.13 eV, or 7% of the shifts' mean size"}, "clean_face's_top_atoms'_binding_energies_in_r²SCAN_eV": ["Ta bonded to 10 Ta, 0.0 Å deep: 21.91", "Ta bonded to 14 Ta, 2.2 Å deep: 21.58"], "structure": {"about": "In Å, with z along the outward normal. The atoms with lines are numbered, and the rest of the species and the slab's nearest atoms follow.", "cell_ang": [[11.41, 0.0, 0.0], [-3.803, 10.757, 0.0], [0.0, 0.0, 21.0]], "atoms": ["B1 0.00 0.00 0.00", "Cl2 3.30 -2.33 0.06", "Cl3 -1.63 1.15 0.25", "Cl4 0.58 -0.42 1.63", "Ta5 -1.72 -0.83 -1.69", "Ta6 4.06 -0.74 -1.74", "Ta7 1.11 -0.78 -1.76", "Ta -2.80 1.99 -1.80", "Ta 2.05 -3.58 -1.74", "Ta 0.21 1.90 -1.69", "Ta 4.97 -3.51 -1.75", "Ta 6.79 -0.77 -1.82", "Ta 4.92 0.57 -4.05", "Ta 0.16 -2.13 -4.03", "Ta 2.07 0.56 -4.03", "Ta -0.77 -3.47 -1.79", "Ta -0.80 0.56 -3.96", "Ta -2.67 -2.12 -4.01", "Ta 3.02 1.89 -1.79", "Ta 3.03 -2.14 -3.99", "Ta 5.81 1.94 -1.79", "Ta 5.88 -2.14 -4.02", "Ta -3.62 -3.47 -1.78", "Ta -3.66 0.57 -4.02"]}, "run_times": ["the ground state of a slab in VASP, in PBEsol and then RPBE and then r²SCAN (68 atoms): 1,733 s on 16 vCPUs (AMD EPYC).", "a core hole of a slab in VASP, in PBEsol and then RPBE and then r²SCAN, 7 runs (68 atoms): 1,736 to 3,111 s each on 16 vCPUs (AMD EPYC, Intel Xeon)."]}